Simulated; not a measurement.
{"formula": "ScHf2Pt3", "space_group": "Pmmn", "property": "electric field gradients and quadrupole couplings", "method": {"name": "r²SCAN", "program": "dft", "known_error": "These runs use's own PAW data, which differ from the ground state's."}, "notes": ["The gradients are for atoms at rest. Vzz is the tensor's principal value of largest size. A coupling is the size of eQVzz/h, for the isotope's tabulated quadrupole moment Q (Stone, IAEA, INDC(NDS)-0833, 2021). A site's number counts its element's sites in the structure's order.", "Spin–orbit coupling is left out, which can move the gradients at and beside Hf and Pt. In our tests it moved some heavy elements' by next to nothing, and Bi's in Bi₂Se₃ by over half."], "caution": "Some of these results are doubtful; see the notes after them.", "values": {"sites": {"Sc": {"Vzz_1e21_V_per_m2": 1.15, "asymmetry": 0.88, "isotope": "45Sc", "quadrupole_coupling_size_MHz": 6.14, "highest_NQR_line_MHz": 1.21}, "Hf": {"Vzz_1e21_V_per_m2": -3.04, "asymmetry": 0.4, "isotope": "177Hf", "quadrupole_coupling_size_MHz": 248, "highest_NQR_line_MHz": 52.3}, "Pt1": {"Vzz_1e21_V_per_m2": -6.9, "asymmetry": 0.78, "Vzz_axis": "along c"}, "Pt2": {"Vzz_1e21_V_per_m2": 7.25, "asymmetry": 0.47, "Vzz_axis": "at 13° to its shortest bond (to Hf)"}}}, "structure": {"origin_choice": 2, "cell": {"a": 4.57, "b": 14.068, "c": 3.465}, "sites": [["Sc", "2a", 0.25, 0.25, 0.0434], ["Hf", "4e", 0.25, 0.586, 0.9941], ["Pt", "2b", 0.25, 0.75, 0.3892], ["Pt", "4e", 0.25, 0.0731, 0.4325]], "relaxed_in": "r²SCAN", "starting_structure": "a calculated one from the Alexandria database"}, "ground_state": {"method": "r²SCAN", "program": "dft", "energy_above_hull_meV_per_atom": 110, "magnetic_order": "none"}, "notes_on_the_results": {"notes": ["By Löwdin's projections in the DFT code, Pt1's d orbitals hold 8.96 electrons, and dxy + dx²−y² − (dxz + dyz)/2 − dz² is −0.02, with z along the axis of Vzz; Pt2's d orbitals hold 8.91 electrons, and dxy + dx²−y² − (dxz + dyz)/2 − dz² is −0.01, with z along the axis of Vzz. These counts move charge from anions to cations, so they compare only between sites with like neighbours, and to about 0.03 electron. A positive imbalance makes Vzz more positive, but uneven p orbitals, which aren't counted, often outweigh it.", "The gradient at Pt1 and Pt2 is what is left of large parts that cancel.", "At Sc and Hf, a coarser mesh of k-points may change the gradient by up to a quarter, or by 0.04 × 10²¹ V/m² where it is small.", "We haven't compared a gradient at Pt1 and Pt2 with measurement, so the known error doesn't cover it.", "Where the asymmetry is near 1, Vzz's sign and axis say little."]}, "run_times": {"this_property": ["r²SCAN single point with electric field gradients (12 atoms, 864 k-points): 3.6 min on 4 vCPUs (Intel Xeon).", "r²SCAN single point with electric field gradients on a coarser k-mesh as a check (12 atoms, 432 k-points): 58 s on 4 vCPUs (Intel Xeon).", "r²SCAN single point (12 atoms, 432 k-points): 12 s on 16 vCPUs (AMD EPYC).", "Together these used 22 vCPU-minutes."]}}